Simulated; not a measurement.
{"formula": "Li3RhO3", "space_group": "R-3", "property": "spin–orbit splittings at the band edges", "method": {"name": "r²SCAN with spin–orbit coupling", "program": "dft", "known_error": "In our tests on 11 semiconductors with no atom heavier than tellurium, r²SCAN's split-off energies were typically 5% under the measured ones (in Carrier and Wei, arXiv:cond-mat/0403409), while its gaps are usually too narrow, and its spin splittings have had only one test against measurement (Sakano et al., arXiv:1205.3005)."}, "notes": ["The bands, and so the gap, were made self-consistent with spin–orbit coupling, with no atom moved.", "The crystal has an inversion, which with time reversal keeps every level twofold, so no band's spins are split.", "Coordinates of k are in the reciprocal axes of the conventional cell.", "The remaining notes are on the crystal's structure and ground state.", "In our tests on compounds of Rh, Ir, Pd, Pt or Au with oxygen or a halogen, the gap in r²SCAN was typically 30 to 50% narrower than HSE06's, which may itself be too wide."], "structure": {"cell": {"a": 5.512, "c": 14.247}, "sites": [["Li", "18f", 0.0127, 0.2929, 0.1116], ["Rh", "6c", 0, 0, 0.3341], ["O", "18f", 0.0092, 0.3711, 0.9195]], "relaxed_in": "r²SCAN", "starting_structure": "a calculated one from the Alexandria database"}, "values": {"r²SCAN_gap_without_the_coupling_eV": 2.05, "r²SCAN_gap_with_the_coupling_eV": 2.03, "valence_top_at": "near k = (0.55, −0.03, 0.15)", "conduction_bottom_at": "zone-boundary point k = (0, 0.5, 1)", "valence_spin_splitting_meV": 0, "valence_spin_splitting_coefficient_α_eV_Å": 0, "conduction_spin_splitting_meV": 0, "conduction_spin_splitting_coefficient_α_eV_Å": 0}, "ground_state": {"method": "r²SCAN", "program": "dft", "energy_above_hull_meV_per_atom": 33, "magnetic_order": "none"}, "notes_on_the_results": {"notes": ["Without the coupling, neither edge is a threefold level that lies clear of the other bands, so no split-off energy is given."]}, "run_times": {"this_property": ["r²SCAN+SOC single point with band energies (14 atoms, 4×4×4 k-mesh, with a search for the band edges over many further k-points): 7 s on 16 vCPUs (Intel Xeon)."]}}